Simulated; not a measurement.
{"formula": "Sc2Mg3Co2", "space_group": "Cmmm", "property": "relaxed structure and formation energy", "method": {"name": "r²SCAN", "program": "dft", "known_error": "On magnetic metals in our tests, it missed measured formation enthalpies by 0.08 eV per atom and volumes by 2% on average. Its competing phases and elements may have used any of our builds. Put on one zero, their energies agreed within 0.13 meV per atom in nine of ten, but about one magnetic run in fifty ended in another state."}, "notes": ["A learned potential took the relaxation's first steps, and DFT finished it. No distortion of lower symmetry was looked for, except any that an order of spins or orbitals brings, so the crystal may be unstable against one.", "The hull is built from a list of measured and predicted phases of these elements, in the same method. Most of those were relaxed by a learned potential and then loosely by DFT, which in a few left the potential's cell as it was.", "In our tests the cohesive energies of 22 transition metals missed by 0.4 eV per atom on average, and a compound carries its elements' errors in proportion.", "The states at the Fermi level are averaged over about 0.1 eV.", "A label such as Mg1 counts that element's sites, in the structure's order.", "The formation energy is relative to hcp Sc (ferromagnetic in r²SCAN, unlike the real metal; the moments lower that metal by about 40 meV per Sc atom), hcp Mg and ferromagnetic fcc Co (lower in r²SCAN than its usual form).", "Our list of phases has no other structure of this formula, so none was compared.", "r²SCAN puts the magnetic metals Cr, Fe and Co too low in energy beside many of their compounds, so one that has been made can seem unstable, most of all where that element is among its competing phases. In our tests, the formation energies of CoSb, Co₂P, Zr₂Co, HfCo₂, FeGe, FeSi and Cr₃Si lay about 0.1 to 0.2 eV per atom above measured ones, but those of Pt's alloys with Cr or Fe (CrPt₃, FePt, FePt₃ and Fe₃Pt) lay about as far below.", "r²SCAN can give a metal moments that are too large, or that the real one lacks, and can choose the wrong order."], "caution": "Some of these results are doubtful; see the notes after them.", "structure": {"cell": {"a": 3.662, "b": 21.476, "c": 3.447}, "sites": [["Sc", "4i", 0, 0.179, 0], ["Mg", "2a", 0, 0, 0], ["Mg", "4j", 0, 0.415, 0.5], ["Co", "4j", 0, 0.2841, 0.5]], "relaxed_in": "r²SCAN", "before_relaxation": {"source": "a guess, made by putting other elements into a structure that a learned potential had relaxed, and scaling its cell", "space_group": "Cmmm", "cell": {"a": 3.791, "b": 21.08, "c": 3.412}, "sites": [["Sc", "4i", 0, 0.1807, 0], ["Mg", "2a", 0, 0, 0], ["Mg", "4j", 0, 0.4154, 0.5], ["Co", "4j", 0, 0.2873, 0.5]]}}, "values": {"formation_energy_eV_per_atom": -0.118, "energy_above_hull_meV_per_atom": 52, "cohesive_energy_eV_per_atom": 3.35, "band_gap_eV": 0.0, "states_at_fermi_level_per_eV_per_atom": 0.41, "unenhanced_sommerfeld_coefficient_mJ_per_K2_per_mol_of_atoms": 0.97, "density_g_per_cm3": 3.44, "volume_Å3_per_atom": 19.36, "magnetic_order": "antiferromagnetic", "kind_of_order_is_decided_in_this_method": false, "net_moment_μB_per_formula_unit": 0.0, "dimensions_of_bonding": 3, "is_polar": false, "nearest_neighbours_Å": {"Co–Co": 2.35, "Sc–Co": 2.64, "Mg–Co": 2.81, "Mg–Mg": 3.11}, "neighbours": {"Sc": "6 Co (4 at 2.64 and 2 at 2.84 Å), 4 Mg at 3.22 Å and 2 Sc at 3.45 Å", "Mg1": "10 Mg (8 at 3.11 and 2 at 3.45 Å)", "Mg2": "1 Co at 2.81 Å, 9 Mg at 3.11 to 3.66 Å and 4 Sc at 3.22 Å", "Co": "2 Co at 2.35 Å (103° apart), 6 Sc (4 at 2.64 and 2 at 2.84 Å) and 1 Mg at 2.81 Å"}, "lowest_mixture_of_other_formulas": [{"formula": "Sc3MgCo2", "space_group": "P4/mmm", "share_of_atoms": 0.429, "formation_energy_eV_per_atom": -0.259, "structure_is_from": "OQMD"}, {"formula": "Mg", "share_of_atoms": 0.357}, {"formula": "ScCo2", "space_group": "Fd-3m", "share_of_atoms": 0.214, "formation_energy_eV_per_atom": -0.275, "structure_is_from": "the Materials Project"}], "energy_above_that_mixture_meV_per_atom": 52}, "notes_on_the_results": {"notes": ["The magnetic order is undecided, since the lowest states are too close to rank with confidence."]}, "run_times": {"relaxation_and_ground_state": ["The learned potential PET-OMat, first guess at the structure, which DFT may not use (7 atoms): 10 s on 4 vCPUs (AMD EPYC).", "r²SCAN single point, 8 runs (7 atoms): from 11 s (80 k-points, spin-polarised) to 27 s (336 k-points, spin-polarised, light settings) on 4 vCPUs (AMD EPYC), summing to 2.6 min.", "r²SCAN single point, 14 runs (spin-polarised): from 9 s (14 atoms, 168 k-points, light settings) to 63 s (28 atoms, 144 k-points, light settings) on 16 vCPUs (AMD EPYC), summing to 4.2 min.", "r²SCAN relaxation, 6 runs (spin-polarised): from 20 s (7 atoms, 630 k-points, 5 steps) to 38 s (14 atoms, 200 k-points, 6 steps) on 16 vCPUs (AMD EPYC), summing to 2.6 min.", "r²SCAN relaxation (14 atoms, 200 k-points, spin-polarised, 7 steps): 2.0 min on 16 vCPUs (AMD EPYC).", "r²SCAN single point with band energies (14 atoms, 336 k-points, bands at 175 k-points, spin-polarised): 33 s on 16 vCPUs (AMD EPYC).", "Together these used 2.7 vCPU-hours."]}}